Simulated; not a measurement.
{"series": "Loss of NEt2 from Zr(NEt2)3Z as a radical, in the gas", "what_changes": "the ligand Z, which stays", "about": "These values are gathered from the members' own records, and the series may have further members that aren't given here. A pair of members is compared in the methods that have both. The methods disagree on it if two put it in opposite orders, each by more than any stated margin, and it's otherwise too close to tell if one is within that margin. Signs are counted likewise. A percentage is null where the mean size is within the margin. Agreement between methods doesn't show that they're right.", "quantities": [{"quantity": "the reaction's enthalpy at 298 K, in kJ/mol", "methods_and_checks": ["Single points, in Gaussian bases, on PBE0-D3(BJ) structures, with shared vibrational and spin–orbit terms. CCSD(T) is in a triple-zeta basis, with MP2's correction to quadruple zeta. A member may never have been made. The check that follows covers only the members that are marked as within it. On 30 measured transition metals' bond enthalpies (nearly all to F, Cl or methyl, and none of them to Zr or Hf), ωB97M-V is off by a mean of 18 kJ/mol (4.8%), and passes the marks that were set beforehand."], "members": [{"member": "ZrCp(NEt2)3 (Z = Cp)", "ωB97M-V": 339.4, "PBE0-D3(BJ)": 321.6, "r²SCAN-D4": 312.4, "ωB97M(2)": 346.0}, {"member": "Zr(MeCp)(NEt2)3 (Z = MeCp, methylcyclopentadienyl)", "ωB97M-V": 342.6, "PBE0-D3(BJ)": 325.0, "r²SCAN-D4": 315.4, "ωB97M(2)": 349.2}, {"member": "Zr(NEt2)4 (Z = NEt2, diethylamido)", "ωB97M-V": 371.0, "PBE0-D3(BJ)": 352.5, "r²SCAN-D4": 336.9, "ωB97M(2)": 371.9}], "agreement": {"margin": 4.0, "all methods": {"on_each_member's_sign": {"agree": 3, "disagree": 0}, "on_each_pair's_order": {"agree": 2, "disagree": 0, "too_close_to_tell": 1}}, "PBE0-D3(BJ) against ωB97M-V": {"on_each_member's_sign": {"agree": 3, "disagree": 0}, "on_each_pair's_order": {"agree": 2, "disagree": 0, "too_close_to_tell": 1}, "mean_difference": -18.0, "mean_absolute_difference_as_percent_of_the_mean_size": 5.1, "mean_absolute_difference_in_changes_between_members_as_percent_of_their_mean_size": 2.8}, "r²SCAN-D4 against ωB97M-V": {"on_each_member's_sign": {"agree": 3, "disagree": 0}, "on_each_pair's_order": {"agree": 2, "disagree": 0, "too_close_to_tell": 1}, "mean_difference": -29.4, "mean_absolute_difference_as_percent_of_the_mean_size": 8.4, "mean_absolute_difference_in_changes_between_members_as_percent_of_their_mean_size": 22.5}, "ωB97M(2) against ωB97M-V": {"on_each_member's_sign": {"agree": 3, "disagree": 0}, "on_each_pair's_order": {"agree": 2, "disagree": 0, "too_close_to_tell": 1}, "mean_difference": 4.7, "mean_absolute_difference_as_percent_of_the_mean_size": 1.3, "mean_absolute_difference_in_changes_between_members_as_percent_of_their_mean_size": 18.0}}}, {"quantity": "the length of the bond that breaks, in Å", "methods_and_checks": ["Relaxed in PBE0-D3(BJ), in the DFT code. On 33 measured gas-phase bond lengths, PBE0-D3(BJ) is off by a mean of 0.009 Å (0.5%), and passes the marks that were set beforehand."], "members": [{"member": "ZrCp(NEt2)3 (Z = Cp)", "PBE0-D3(BJ)": 2.086}, {"member": "Zr(MeCp)(NEt2)3 (Z = MeCp, methylcyclopentadienyl)", "PBE0-D3(BJ)": 2.079}, {"member": "Zr(NEt2)4 (Z = NEt2, diethylamido)", "PBE0-D3(BJ)": 2.067}]}]}